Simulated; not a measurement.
{"formula": "SrAl2(P2O7)2", "space_group": "P-1", "property": "refractive index and optical absorption", "method": {"name": "r²SCAN by independent particles, moved to HSE06's gap, without excitons, local fields, phonons or spin–orbit coupling", "program": "dft", "known_error": "In our tests on 54 crystals with direct gaps over 1.2 eV, it missed the refractive index measured below the gap by 3% on average, while Abbe numbers were about a quarter too high, and absorption near the edge was often only half the measured."}, "notes": ["The onsets share the error of HSE06's gap. In our tests on 19 crystals other than halides to which it gave over 6 eV, HSE06 missed the measured gap, mostly an edge of absorption, by 0.65 eV on average, and was usually too narrow.", "The remaining notes are on the crystal's structure and ground state.", "The gap in r²SCAN is typically 20 to 30% too narrow, by our tests."], "structure": {"cell": {"a": 4.694, "b": 6.964, "c": 7.624, "alpha": 89.66, "beta": 87.01, "gamma": 74.29}, "sites": [["Sr", "1a", 0, 0, 0], ["Al", "1b", 0, 0, 0.5], ["Al", "1e", 0.5, 0.5, 0], ["P", "2i", 0.0257, 0.3796, 0.2474], ["P", "2i", 0.3875, 0.2333, 0.6946], ["O", "2i", 0.0937, 0.1845, 0.3436], ["O", "2i", 0.1407, 0.6434, 0.916], ["O", "2i", 0.1803, 0.0976, 0.6953], ["O", "2i", 0.1987, 0.451, 0.6364], ["O", "2i", 0.3023, 0.442, 0.2011], ["O", "2i", 0.358, 0.8205, 0.4378], ["O", "2i", 0.4762, 0.2502, 0.8851]], "relaxed_in": "r²SCAN", "starting_structure": "a guess, made by putting other elements into another crystal's structure, and relaxing or resizing it with learned potentials"}, "values": {"refractive_index_at_long_wavelengths": 1.62, "electronic_permittivity": 2.61, "refractive_index_at_589_nm": 1.63, "refractive_index_at_589_nm_by_polarisation": {"at 27° from a": 1.62, "at 40° from c": 1.63, "at 29° from b": 1.63}, "birefringence_at_long_wavelengths": 0.015, "birefringence_at_589_nm": 0.015, "abbe_number": 90, "onset_of_direct_absorption_at_1_per_μm_eV": 8.06, "onset_above_band_gap_eV": 0.78, "onset_of_direct_absorption_at_10_per_μm_eV": 9.17, "direct_absorption_at_589_nm_per_μm": 0, "efficiency_of_an_ideal_solar_cell_0.5_μm_thick_by_direct_absorption_percent": 0.0}, "ground_state": {"method": "r²SCAN", "program": "dft", "energy_above_hull_meV_per_atom": 0, "magnetic_order": "none"}, "notes_on_the_results": {"notes": ["Every transition is moved up by 1.16 eV, which makes the least direct gap 7.32 eV, as in HSE06. The band gap in HSE06 is 7.28 eV, and without phonons nothing is absorbed between the two.", "The transition across r²SCAN's least direct gap, at Γ, is forbidden or nearly so: its Kane energy 2|p|²/m is under 0.01 eV. The first transition at that point whose mean Kane energy is 1 eV or more lies 1.47 eV higher.", "Direct absorption that is under 1 per μm, but can still matter in a thick piece, begins at the least direct gap of 7.32 eV.", "Some polarisation reaches 1 per μm at 7.79 eV, and at 8.61 eV all of them do, a spread of 0.83 eV. The first polarisation lies at 25° from c and the last at 50° from b, 76° apart.", "Up to 14 eV, the mean ε₂, smoothed, has a peak of 3.4 at 11.6 eV."]}, "run_times": {"this_property": ["HSE06 single point with band energies (21 atoms, 30 k-points, bands at 7 k-points): 24 s on 16 vCPUs (AMD EPYC).", "r²SCAN single point with independent-particle optics, 2 runs (21 atoms, 72 k-points): 11 s (1 k-point for the optics, 45 empty bands) and 2.3 min (64 empty bands) on 16 vCPUs (AMD EPYC).", "Together these used 46 vCPU-minutes."]}}